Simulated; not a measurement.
{"formula": "MgSnSb2", "space_group": "I-42d", "property": "point defect", "of": {"defect": "Sb on Sn's site"}, "method": {"name": "r²SCAN+rVV10 supercell at one k-point, searched from several starting structures in PBEsol, corrected for its size, and set against HSE06's band edges", "program": "VASP 6.6.1, with our DFT code for the band edges and the permittivity, and pydefect 0.10.1 for the correction", "known_error": "This sort of defect wasn't checked systematically, but donors' levels deeper than 0.1 eV were 0.4 eV from measured ones on average, and anion vacancies' 0.6 eV; formation energies were 0.5 eV off for Schottky and Frenkel pairs, nearly all in halides, and a like calculation of neutral oxygen vacancies was 0.8 eV off."}, "notes": ["Charges from +1 to −1 were calculated, in a supercell of 48 atoms whose images lie 12.2 Å apart. There, at one mean-value k-point, away from Γ, VASP relaxed eleven defect structures with PBEsol, and then, with r²SCAN+rVV10, the best at each charge that the defect held. A relaxation stops, often at its first step in the second functional, once it is predicted to gain under 4 meV more in the first or 8 meV in the second, and that gain is counted. One that runs out of steps may have up to 50 meV left. The size correction (after Kumagai and Oba) uses a static permittivity of 13.3 to 14.1 by axis.", "Only the nearest neighbours are listed, so longer bonds may be left out.", "The remaining notes are on the crystal's structure and ground state.", "Without spin–orbit coupling, a narrow gap in r²SCAN+rVV10 of a compound of Sb, Te, Hg or Tl can be too wide as well as too narrow.", "With spin–orbit coupling a gap in r²SCAN+rVV10 is usually too narrow, so it needn't be nearer the real one than the gap without."], "caution": "Some of these results are doubtful; see the notes after them.", "values": {"host_band_gap_eV": 1.02, "stable_charges": [1, 0], "transition_levels": [{"charges": "+1/0", "above_valence_band_eV": 0.7, "below_conduction_band_eV": 0.32}], "formation_energy_with_fermi_level_at_valence_band_top_eV": {"+1": 0.3, "0": 1.0, "-1": 2.13}, "formation_energy_with_fermi_level_in_mid_gap_eV": 0.81, "growth_for_these_energies": {"favours_the_defect": "most", "chemical_potentials_from_elements_at_0_K_eV": {"Sb": 0.0, "Sn": -0.03}, "in_equilibrium_with": ["the phases into which the crystal would decompose, in its place", "elemental Sb", "solid SnSb (structure by analogy)"]}, "unpaired_electrons": {"+1": 0, "0": 1}, "capture_of_a_carrier": {"charge_before": 0, "captures": "hole", "zero_phonon_line_eV": 0.7, "relaxation_energy_eV": 0.11, "mean_phonon_energy_meV": 20, "huang_rhys_factor": 5.5, "classical_barrier_to_nonradiative_capture_eV": 0.81, "emission_peak_if_radiative_eV": 0.59, "emission_width_at_300_K_eV": 0.18}}, "structure": {"cell": {"a": 6.538, "c": 12.842}, "sites": [["Mg", "4a", 0, 0, 0], ["Sn", "4b", 0, 0, 0.5], ["Sb", "8d", 0.249, 0.25, 0.125]], "relaxed_in": "r²SCAN+rVV10", "starting_structure": "a calculated one, made by putting other elements into a structure from the Materials Project or the Crystallography Open Database and relaxing it with the learned potential PET-OMat"}, "ground_state": {"method": "r²SCAN+rVV10", "program": "our DFT code", "energy_above_hull_meV_per_atom": 22, "magnetic_order": "none"}, "notes_on_the_results": {"notes": ["Aligned by the mean electrostatic potential, HSE06's valence-band top lies 0.16 eV below r²SCAN+rVV10's, and its conduction-band bottom 0.08 eV above r²SCAN+rVV10's, whose gap is 0.78 eV with the supercell's settings. These values leave out spin–orbit coupling, which narrows the ground state's gap by 0.18 eV. Unless it is said below, a deep level stays put while those edges move, so its depth changes by that edge's shift.", "No negative state was found to be stable in the gap (though the crossing (0/−1) lies only 0.11 eV inside the conduction band).", "At a charge of +1, it has 4 Sb at 2.84 Å, where Sn had 4 Sb at 2.82 Å. At a charge of 0, with one unpaired electron and 77% of the atoms' spin on five Sb, it has 4 Sb at 2.90 Å, where Sn had 4 Sb at 2.82 Å.", "At a charge of −1 it or the atoms near it can rearrange, but the best such structure that was found misses being stable by 0.11 eV where it comes nearest: it has 3 Sb at 2.84 Å and 2 Mg at 3.31 to 3.39 Å, where Sn had 4 Sb at 2.82 Å (of which 1 Sb is now 4.03 Å away), and lies 1.8 Å off the site.", "These energies put the crystal 22 meV per atom above its competing phases of other formulas, which is within the functional's error, so it is taken as level with them, which narrows the chemical potentials' range or fixes them.", "At a charge of 0 the defect can capture a hole from the valence-band top, which frees 0.70 eV. The atoms then move, by 2.7 amu^½ Å in mass-weighted distance, and give 0.11 eV to phonons, so the emission peaks at 0.59 eV. By the forces that set off that motion, the phonons' mean energy is 20 meV, and so the Huang–Rhys factor is 5.5. That makes the band 0.11 eV wide at half its height in the cold, and 0.18 eV at 300 K. The two states' parabolas cross 0.81 eV up, which is the classical barrier to capture without light. Any error in HSE06's gap passes into these energies. Stiff modes rule the phonons' mean energy, so the Huang–Rhys factor is a lower bound. In our tests in GaN, this method's emission peaks were 0.15 to 0.9 eV too low.", "These further numbers aren't settled. At a charge of 0 the search for a trapped electron found one that is bound by 0.38 eV, but only 19% of it lies on its leading atom. The distortion that traps the electron costs 0.11 eV, so that its light would peak at 0.54 eV."]}, "run_times": {"this_property": ["Our DFT code, r²SCAN single point, 2 runs (8 atoms): 6 s (32 k-points) and 10 s (147 k-points) on 4 vCPUs.", "Our DFT code, r²SCAN single point with band energies, 3 runs (8 atoms, 75 k-points): from 5 s (bands at 4 k-points) to 23 s (bands at 61 k-points) on 4 vCPUs, summing to 37 s.", "Our DFT code, HSE06 single point with band energies (8 atoms, 75 k-points, bands at 2 k-points): 45 s on 16 vCPUs (AMD EPYC).", "Our DFT code, r²SCAN DFPT Γ-point phonons, permittivity and Born charges with their ground state (8 atoms, 75 k-points, further k-points of its own for the field's response): 1.9 min on 4 vCPUs (AMD EPYC 9R45).", "pydefect, finite-size charge corrections, 16 runs: 2 to 3 s each on 4 vCPUs (AMD EPYC), summing to 35 s.", "Its runs, timed or not, include those on the perfect crystal, and any on an element, but not those behind its hull of competing phases."]}}